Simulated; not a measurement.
{"formula": "HfZrO4", "space_group": "P-1", "property": "point defect", "of": {"defect": "Al on Zr's site"}, "method": {"name": "r²SCAN supercell at one k-point, searched from several starting structures in PBEsol, corrected for its size, and set against HSE06's band edges, with the energies of the states that are stable or nearly so from a larger supercell of 144 atoms", "program": "VASP 6.6.1, with our DFT code for the band edges and the permittivity, and pydefect 0.10.1 for the correction", "known_error": "Twenty-four acceptors' levels were 0.26 eV from measured ones on average, and mostly too deep, and localised holes were up to 0.8 eV too deep; formation energies were 0.5 eV off for Schottky and Frenkel pairs, nearly all in halides, and a like calculation of neutral oxygen vacancies was 0.8 eV off; those tests had no larger supercell, with which 21 acceptors' error fell from 0.22 to 0.16 eV."}, "notes": ["Charges from +1 to −1 were calculated, in a supercell of 72 atoms whose images lie 9.5 Å apart. There, at one mean-value k-point, away from Γ, VASP relaxed 27 defect structures with PBEsol, and then, with r²SCAN, the best at each charge that the defect held. A relaxation stops, often at its first step in the second functional, once it is predicted to gain under 4 meV more in the first or 8 meV in the second, and that gain is counted. One that runs out of steps may have up to 50 meV left. The size correction (after Kumagai and Oba) uses a static permittivity of 16 to 21 by axis.", "The remaining notes are on the crystal's structure and ground state.", "The gap in r²SCAN is typically 20 to 30% too narrow, by our tests."], "caution": "Some of these results are doubtful; see the notes after them.", "structure": {"cell": {"a": 5.134, "b": 5.204, "c": 5.313, "alpha": 89.89, "beta": 80.57, "gamma": 89.85}, "sites": [["Hf", "2i", 0.223, 0.4588, 0.2084], ["Zr", "2i", 0.2246, 0.0427, 0.7095], ["O", "2i", 0.0505, 0.7553, 0.9783], ["O", "2i", 0.052, 0.7404, 0.4781], ["O", "2i", 0.429, 0.1673, 0.3436], ["O", "2i", 0.4319, 0.3343, 0.8448]], "relaxed_in": "r²SCAN", "starting_structure": "an ordered model of a disordered alloy, made by putting other elements into a structure from the Materials Project or the Crystallography Open Database and relaxing it with the learned potential PET-OMat"}, "values": {"host_band_gap_eV": 5.38, "stable_charges": [1, 0, -1], "transition_levels": [{"charges": "+1/0", "above_valence_band_eV": null, "below_conduction_band_eV": null}, {"charges": "0/-1", "above_valence_band_eV": 1.2, "below_conduction_band_eV": 4.18, "kind": "hole localised at the defect"}], "formation_energy_with_fermi_level_at_valence_band_top_eV": {"+1": 1.7, "0": 2.67, "-1": 3.87}, "formation_energy_with_fermi_level_in_mid_gap_eV": 1.18, "growth_for_these_energies": {"favours_the_defect": "most", "chemical_potentials_from_elements_at_0_K_eV": {"Al": -6.62, "Zr": -9.03}, "in_equilibrium_with": ["O₂ gas at 1000 K and 1 bar", "solid HfO₂ from the Materials Project", "solid Al₂O₃ from the Materials Project"]}, "unpaired_electrons": {"+1": 0, "0": 1, "-1": 0}, "capture_of_a_carrier": {"charge_before": 0, "captures": "electron", "zero_phonon_line_eV": 4.18, "relaxation_energy_eV": 1.3, "mean_phonon_energy_meV": 50, "huang_rhys_factor": 26.0, "classical_barrier_to_nonradiative_capture_eV": 1.6, "emission_peak_if_radiative_eV": 2.88, "emission_width_at_300_K_eV": 0.69}}, "ground_state": {"method": "r²SCAN", "program": "our DFT code", "energy_above_hull_meV_per_atom": 0, "magnetic_order": "none"}, "notes_on_the_results": {"notes": ["Aligned by the mean electrostatic potential, HSE06's valence-band top lies 0.69 eV below r²SCAN's, and its conduction-band bottom 0.40 eV above r²SCAN's, whose gap is 4.29 eV with the supercell's settings. These values leave out spin–orbit coupling, which hardly changes the ground state's gap. Unless it is said below, a deep level stays put while those edges move, so its depth changes by that edge's shift.", "With r²SCAN, VASP also relaxed the states that are stable or nearly so in a larger supercell, of 144 atoms whose images lie 12.4 Å apart, and corrected them likewise. That changed their energies by +0.06 eV at +1, 0.00 eV at 0, +0.01 eV at 0 with the hole trapped and +0.03 eV at −1. The results include those changes, while the structures, the relaxation that follows a capture and any other state's energy are the first cell's. Counting from the valence-band top, the first cell alone gave (+1/0) unsettled at 1.02 eV; (0/−1) at 1.17 eV.", "The level (+1/0) isn't settled, since if the localised hole comes out too deep, it comes out too near the valence band. The crossing (+1/−1) doesn't depend on that, and lies 1.08 eV above the valence-band top. At the level (0/−1) the hole is localised on a single O (one with 1 Al and 2 Hf neighbours). Its energy is taken from the orbital that it empties, in the distorted cell with that orbital filled, since r²SCAN would spread it out, and moves with the valence-band top from r²SCAN to HSE06.", "At a charge of −1, it has 6 O at 1.88 to 2.16 Å, where Zr had 7 O at 2.05 to 2.27 Å. At a charge of +1, it has 6 O at 1.82 to 2.36 Å, where Zr had 7 O at 2.05 to 2.27 Å, and lies 0.5 Å off the site, and one O atom has moved 1.1 Å off its site. At a charge of 0 the defect has the localised hole. 78% of its orbital is on one O. The O's bond to Al, of 1.98 Å, lengthens by 0.11 Å, and its 2 bonds to Hf, of 2.08 to 2.13 Å, lengthen by between 0.15 and 0.23 Å.", "At a charge of 0 the defect can capture an electron from the conduction-band bottom, which frees 4.18 eV. The atoms then move, by 3.1 amu^½ Å in mass-weighted distance, and give 1.30 eV to phonons, so the emission peaks at 2.88 eV. Of that relaxation, 0.35 eV is the correction for the cell's size, mostly for the ions' polarisation beyond it. The motion and its forces are only those within the cell. By the forces that set off that motion, the phonons' mean energy is 50 meV, and so the Huang–Rhys factor is 26. That makes the band 0.60 eV wide at half its height in the cold, and 0.69 eV at 300 K. The two states' parabolas cross 1.6 eV up, which is the classical barrier to capture without light. Any error in HSE06's gap passes into these energies. Stiff modes rule the phonons' mean energy, so the Huang–Rhys factor is a lower bound. The electron is taken from its band's edge, though by this method it first traps itself in this crystal, by 0.17 eV, which would lower the zero-phonon line by as much. In our tests in GaN, this method's emission peaks were 0.15 to 0.9 eV too low.", "By this method a hole also traps itself in the perfect crystal, by 0.35 eV, so no more than the rest of its depth binds it to the defect.", "These numbers aren't settled, and are only for information. Counted from the valence-band top, the runs put the level (+1/0) at 0.97 eV.", "O₂ is taken as no richer than at 1000 K and 1 bar, and all else is at 0 K. With the Fermi level less than 1.51 eV below the conduction-band bottom its energy is below zero, so it would form until it had pushed the Fermi level back.", "The charge 0 is stable by only 0.11 eV, which is within this method's error, so it may not be stable at all. This Al has no valence electron left to give once the defect's charge is −1, so at +1 the further holes are on the host's atoms, some of which may have formed a new bond. Only the nearest neighbours are listed, so longer bonds may be left out. HSE06 often makes so wide a gap too narrow, by a few tenths of an eV or, in the widest, by over 2 eV, so levels may lie further from one edge or both than is given, and one just inside the true gap may be missed. The edges' error also passes into the formation energies of charged states, and of those with a shallow or localised carrier."]}, "run_times": {"this_property": ["Our DFT code, r²SCAN single point (12 atoms, 72 k-points): 6 s on 4 vCPUs (AMD EPYC).", "Our DFT code, HSE06 single point with band energies (12 atoms, 48 k-points, bands at 5 k-points): 41 s on 16 vCPUs (AMD EPYC).", "Our DFT code, r²SCAN single point with band energies (12 atoms, 160 k-points, bands at 4 k-points): 9 s on 4 vCPUs (AMD EPYC).", "Our DFT code, r²SCAN DFPT Γ-point phonons, permittivity and Born charges with their ground state (12 atoms, 72 k-points, further k-points of its own for the field's response): 25 s on 16 vCPUs (AMD EPYC).", "pydefect, finite-size charge corrections, 38 runs: 2 s each on 4 vCPUs, summing to 76 s.", "Its runs, timed or not, include those on the perfect crystal, and any on an element, but not those behind its hull of competing phases."]}}